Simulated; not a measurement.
{"formula": "V6AuGa", "space_group": "C2/m", "property": "orbital make-up of the electronic states", "method": {"name": "r²SCAN, with Löwdin's projections of the states", "program": "our DFT code", "known_error": "In our tests on 61 crystals, our DFT code and VASP agreed within 0.05 eV on a centre and 1 point on a share nine times in ten, but another choice of orbitals often changes a share by 10 to 60% of itself, and typically moves a centre by 0.1 eV, or by 0.3 for an early metal's d and 0.7 for a metal's p."}, "notes": ["Our DFT code projects the states on free atoms' orbitals, made orthogonal by Löwdin's method, and our own script averages over energy, so counts and shares are approximate.", "A shell's centre is the mean energy of the middle 80% of its filled states, over all its element's atoms, and its marks are the means around their 10% and 90% points. Its count includes its share of the bonds, so a formally empty shell has one too.", "Energies are from the Fermi level, and states are counted down to −12 eV, or −17 for V 3d, Ga 4s and Ga 4p. A shell may have gaps between its marks, so its centre is a mean and needn't be a level. Weight in a distant band can pull a mark far out, and the centre too.", "Densities of states are of both spins, and are converged to about 5%, except beside narrow peaks and in dips. Those at the Fermi level are averaged over about 0.1 eV, so beside a steep edge they take in its tail.", "The rest of the states lies in shells that aren't named, such as most elements' outer s, or in no orbital, as between the atoms. Most metals' empty p shells aren't projected on, so their neighbours' counts and shares take in part of that weight.", "These states are calculated without spin–orbit coupling, which would split Au 5d.", "The remaining notes are on the crystal's structure and ground state.", "r²SCAN can give a metal moments that are too large, or that the real one lacks, and can choose the wrong order."], "caution": "The crystal's structure or ground state is in some doubt; see the notes after the results.", "values": {"filled_shells": {"V 3d": {"electrons_per_atom": 4.0, "centre_eV": -1.47, "lower_mark_eV": -3.5, "upper_mark_eV": -0.4}, "Au 5d": {"electrons_per_atom": 9.4, "centre_eV": -6.12, "lower_mark_eV": -6.5, "upper_mark_eV": -4.4}, "Ga 4s": {"electrons_per_atom": 1.2, "centre_eV": -7.65, "lower_mark_eV": -9.3, "upper_mark_eV": -3.2}, "Ga 4p": {"electrons_per_atom": 2.8, "centre_eV": -3.47, "lower_mark_eV": -6.5, "upper_mark_eV": -1.1}}, "states_at_the_fermi_level_per_eV_per_atom": 0.76, "mean_states_per_eV_per_atom_in_ranges_from_the_fermi_level": {"−1.5 to 0 eV": 1.28, "−0.3 to 0 eV": 0.88, "0 to 0.3 eV": 0.79, "0 to 1.5 eV": 0.83}, "shares_at_the_fermi_level_percent": {"V 3d": 82, "Ga 4p": 3, "Au 5d": 2, "the rest": 13}, "states_at_the_fermi_level_per_eV_per_atom_of_its_element": {"V 3d": 0.83, "Au 5d": 0.13, "Ga 4s": 0.014, "Ga 4p": 0.17}}, "structure": {"cell": {"a": 5.307, "b": 8.751, "c": 5.078, "beta": 107.97}, "sites": [["V", "2a", 0, 0, 0], ["V", "2c", 0, 0, 0.5], ["V", "8j", 0.2484, 0.2506, 0.7428], ["Au", "2b", 0, 0.5, 0], ["Ga", "2d", 0, 0.5, 0.5]], "relaxed_in": "r²SCAN", "starting_structure": "a calculated one from the Alexandria database"}, "ground_state": {"method": "r²SCAN", "program": "our DFT code", "energy_above_hull_meV_per_atom": 102, "magnetic_order": "ferrimagnetic", "kind_of_order_is_decided_in_this_method": false}, "notes_on_the_results": {"notes": ["Within 1.5 eV of the Fermi level the density of states, per eV and atom and averaged over about 0.1 eV, is highest (1.65) at −0.85 eV. It stays above half of that from −2.12 to −0.12 eV, which reaches beyond those 1.5 eV. Within 1.5 eV of the Fermi level it is lowest (0.56) at +0.90 eV.", "The remaining notes are on the crystal's structure and ground state.", "Another structure of this formula, one from OQMD in space group Pm-3, lies 86 meV per atom below the crystal.", "The magnetic order is undecided, since the lowest states are too close to rank with confidence.", "In its magnetic order, a distortion shifts atoms by up to 0.02 Å, which is averaged out in the structure that is given."]}, "run_times": {"this_property": ["Our DFT code, r²SCAN single point with density of states (8 atoms, 8×8×8 k-mesh, 3,150-point k-mesh for the density of states, spin-polarised): 6.5 min on 16 vCPUs (Intel Xeon)."]}}